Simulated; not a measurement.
{"formula": "Hf(CN2)2", "space_group": "Pbcn", "property": "infrared spectrum", "method": {"name": "r²SCAN, from the harmonic vibrations at Γ and the Born charges", "program": "dft", "known_error": "In our tests of r²SCAN on 200 measured infrared and Raman lines of 41 crystals, half of the frequencies were within 1.6% and nine in ten within 7%, soft ones worst, but no intensity was compared with a measurement."}, "notes": ["By symmetry, the optical modes are 10Ag + 11B1g + 10B2g + 11B3g, seen in Raman spectra alone; 10B1u + 9B2u + 10B3u, seen in infrared spectra alone; and 10Au, seen in neither.", "Only a few kinds of bond are examined in naming a mode's motion, so it may also stretch others.", "The lines are at their harmonic, transverse frequencies. Stability away from Γ wasn't calculated. Intensities are areas, averaged over directions and for a mole of the formula as it's written. A relative one has the largest as 100, and is null where symmetry forbids the line. Brackets give the direction of the field that is absorbed. Only the main shares of the kinetic energy are given.", "The values leave out spin–orbit coupling.", "The remaining notes are on the crystal's structure and ground state.", "The gap in r²SCAN is typically 20 to 30% too narrow, by our tests."], "values": {"infrared_active_lines": 29, "strongest_line_cm-1": 2116, "its_intensity_km_per_mol": 9761, "total_intensity_km_per_mol": 18485, "highest_polar_longitudinal_frequency_cm-1": 2301, "lines": [{"frequency_cm-1": 60, "symmetry": "B3u (∥ a)", "relative_intensity": 0, "raman_active": false, "kinetic_energy": "Hf 74%, N 24%"}, {"frequency_cm-1": 84, "symmetry": "B1u (∥ c)", "relative_intensity": 0, "raman_active": false, "kinetic_energy": "N 68%, C 23%", "motion": "shifts CN₂ groups"}, {"frequency_cm-1": 86, "symmetry": "B3g", "relative_intensity": null, "raman_active": true, "kinetic_energy": "N 61%, C 28%", "motion": "shifts CN₂ groups"}, {"frequency_cm-1": 94, "symmetry": "Ag", "relative_intensity": null, "raman_active": true, "kinetic_energy": "Hf 69%, N 22%"}, {"frequency_cm-1": 106, "symmetry": "Au", "relative_intensity": null, "raman_active": false, "kinetic_energy": "Hf 69%, N 30%"}, {"frequency_cm-1": 107, "symmetry": "B1g", "relative_intensity": null, "raman_active": true, "kinetic_energy": "Hf 82%"}, {"frequency_cm-1": 110, "symmetry": "B3g", "relative_intensity": null, "raman_active": true, "kinetic_energy": "Hf 84%"}, {"frequency_cm-1": 125, "symmetry": "Ag", "relative_intensity": null, "raman_active": true, "kinetic_energy": "N 66%, C 29%", "motion": "shifts CN₂ groups"}, {"frequency_cm-1": 132, "symmetry": "B1g", "relative_intensity": null, "raman_active": true, "kinetic_energy": "Hf 51%, N 38%"}, {"frequency_cm-1": 135, "symmetry": "B1g", "relative_intensity": null, "raman_active": true, "kinetic_energy": "N 68%, C 30%", "motion": "shifts CN₂ groups"}, {"frequency_cm-1": 135, "symmetry": "B3u (∥ a)", "relative_intensity": 0, "raman_active": false, "kinetic_energy": "N 79%"}, {"frequency_cm-1": 136, "symmetry": "Au", "relative_intensity": null, "raman_active": false, "kinetic_energy": "N 75%, C 24%", "motion": "shifts CN₂ groups"}, {"frequency_cm-1": 139, "symmetry": "B2g", "relative_intensity": null, "raman_active": true, "kinetic_energy": "Hf 62%, N 34%"}, {"frequency_cm-1": 154, "symmetry": "Ag", "relative_intensity": null, "raman_active": true, "kinetic_energy": "N 64%, Hf 21%, C 15%"}, {"frequency_cm-1": 162, "symmetry": "B3u (∥ a)", "relative_intensity": 2, "raman_active": false, "kinetic_energy": "N 60%, C 22%, Hf 18%", "motion": "shifts CN₂ groups"}, {"frequency_cm-1": 165, "symmetry": "B2g", "relative_intensity": null, "raman_active": true, "kinetic_energy": "N 78%, C 21%", "motion": "shifts CN₂ groups"}, {"frequency_cm-1": 169, "symmetry": "B1u (∥ c)", "relative_intensity": 0, "raman_active": false, "kinetic_energy": "N 69%, Hf 17%"}, {"frequency_cm-1": 171, "symmetry": "B2u (∥ b)", "relative_intensity": 0, "raman_active": false, "kinetic_energy": "N 82%, C 18%", "motion": "shifts CN₂ groups"}, {"frequency_cm-1": 174, "symmetry": "B3g", "relative_intensity": null, "raman_active": true, "kinetic_energy": "N 57%, Hf 33%"}, {"frequency_cm-1": 174, "symmetry": "B2u (∥ b)", "relative_intensity": 2, "raman_active": false, "kinetic_energy": "N 58%, C 23%, Hf 19%", "motion": "shifts CN₂ groups"}, {"frequency_cm-1": 174, "symmetry": "B1g", "relative_intensity": null, "raman_active": true, "kinetic_energy": "N 96%", "motion": "turns CN₂ groups"}, {"frequency_cm-1": 202, "symmetry": "B3g", "relative_intensity": null, "raman_active": true, "kinetic_energy": "N 49%, Hf 43%"}, {"frequency_cm-1": 202, "symmetry": "B1g", "relative_intensity": null, "raman_active": true, "kinetic_energy": "Hf 58%, N 35%"}, {"frequency_cm-1": 212, "symmetry": "B1u (∥ c)", "relative_intensity": 0, "raman_active": false, "kinetic_energy": "N 53%, Hf 40%"}, {"frequency_cm-1": 212, "symmetry": "B2g", "relative_intensity": null, "raman_active": true, "kinetic_energy": "N 87%", "motion": "turns CN₂ groups"}, {"frequency_cm-1": 222, "symmetry": "Au", "relative_intensity": null, "raman_active": false, "kinetic_energy": "N 68%, C 24%", "motion": "shifts CN₂ groups"}, {"frequency_cm-1": 226, "symmetry": "B3u (∥ a)", "relative_intensity": 0, "raman_active": false, "kinetic_energy": "N 86%", "motion": "turns CN₂ groups"}, {"frequency_cm-1": 232, "symmetry": "B2g", "relative_intensity": null, "raman_active": true, "kinetic_energy": "N 51%, Hf 29%, C 20%"}, {"frequency_cm-1": 237, "symmetry": "B1u (∥ c)", "relative_intensity": 0, "raman_active": false, "kinetic_energy": "Hf 59%, N 38%"}, {"frequency_cm-1": 238, "symmetry": "B3g", "relative_intensity": null, "raman_active": true, "kinetic_energy": "N 77%, Hf 22%", "motion": "turns CN₂ groups"}, {"frequency_cm-1": 266, "symmetry": "B2u (∥ b)", "relative_intensity": 0, "raman_active": false, "kinetic_energy": "N 91%", "motion": "turns CN₂ groups"}, {"frequency_cm-1": 272, "symmetry": "Ag", "relative_intensity": null, "raman_active": true, "kinetic_energy": "N 95%", "motion": "turns CN₂ groups"}, {"frequency_cm-1": 272, "symmetry": "Au", "relative_intensity": null, "raman_active": false, "kinetic_energy": "N 78%, Hf 18%", "motion": "turns CN₂ groups"}, {"frequency_cm-1": 323, "symmetry": "B3u (∥ a)", "relative_intensity": 15, "raman_active": false, "kinetic_energy": "N 61%, C 23%, Hf 16%", "motion": "shifts CN₂ groups"}, {"frequency_cm-1": 328, "symmetry": "B2u (∥ b)", "relative_intensity": 7, "raman_active": false, "kinetic_energy": "N 68%, C 21%", "motion": "shifts CN₂ groups"}, {"frequency_cm-1": 350, "symmetry": "B1u (∥ c)", "relative_intensity": 4, "raman_active": false, "kinetic_energy": "N 79%, C 16%", "motion": "stretches Hf–N"}, {"frequency_cm-1": 361, "symmetry": "B3u (∥ a)", "relative_intensity": 2, "raman_active": false, "kinetic_energy": "N 66%, C 26%", "motion": "stretches Hf–N"}, {"frequency_cm-1": 377, "symmetry": "Au", "relative_intensity": null, "raman_active": false, "kinetic_energy": "N 71%, C 25%", "motion": "shifts CN₂ groups"}, {"frequency_cm-1": 379, "symmetry": "B3g", "relative_intensity": null, "raman_active": true, "kinetic_energy": "N 73%, C 25%", "motion": "turns CN₂ groups"}, {"frequency_cm-1": 382, "symmetry": "B1g", "relative_intensity": null, "raman_active": true, "kinetic_energy": "N 74%, C 24%", "motion": "turns CN₂ groups"}, {"frequency_cm-1": 399, "symmetry": "B1u (∥ c)", "relative_intensity": 0, "raman_active": false, "kinetic_energy": "N 72%, C 27%", "motion": "shifts CN₂ groups"}, {"frequency_cm-1": 401, "symmetry": "B2g", "relative_intensity": null, "raman_active": true, "kinetic_energy": "N 67%, C 33%", "motion": "stretches Hf–N"}, {"frequency_cm-1": 404, "symmetry": "Ag", "relative_intensity": null, "raman_active": true, "kinetic_energy": "N 74%, C 23%", "motion": "shifts CN₂ groups"}, {"frequency_cm-1": 408, "symmetry": "B1g", "relative_intensity": null, "raman_active": true, "kinetic_energy": "N 70%, C 26%", "motion": "shifts CN₂ groups"}, {"frequency_cm-1": 416, "symmetry": "B3g", "relative_intensity": null, "raman_active": true, "kinetic_energy": "N 69%, C 27%", "motion": "shifts CN₂ groups"}, {"frequency_cm-1": 426, "symmetry": "Ag", "relative_intensity": null, "raman_active": true, "kinetic_energy": "N 74%, C 25%", "motion": "stretches Hf–N"}, {"frequency_cm-1": 484, "symmetry": "Au", "relative_intensity": null, "raman_active": false, "kinetic_energy": "N 54%, C 45%", "motion": "stretches Hf–N"}, {"frequency_cm-1": 493, "symmetry": "B2g", "relative_intensity": null, "raman_active": true, "kinetic_energy": "N 67%, C 31%", "motion": "shifts CN₂ groups"}, {"frequency_cm-1": 496, "symmetry": "B2u (∥ b)", "relative_intensity": 0, "raman_active": false, "kinetic_energy": "N 60%, C 40%", "motion": "stretches Hf–N"}, {"frequency_cm-1": 605, "symmetry": "B3g", "relative_intensity": null, "raman_active": true, "kinetic_energy": "C 67%, N 33%", "motion": "bends CN₂ groups"}, {"frequency_cm-1": 606, "symmetry": "Ag", "relative_intensity": null, "raman_active": true, "kinetic_energy": "C 67%, N 33%", "motion": "bends CN₂ groups"}, {"frequency_cm-1": 606, "symmetry": "B1u (∥ c)", "relative_intensity": 0, "raman_active": false, "kinetic_energy": "C 68%, N 32%", "motion": "bends CN₂ groups"}, {"frequency_cm-1": 609, "symmetry": "B1g", "relative_intensity": null, "raman_active": true, "kinetic_energy": "C 65%, N 35%", "motion": "bends CN₂ groups"}, {"frequency_cm-1": 609, "symmetry": "B2u (∥ b)", "relative_intensity": 0, "raman_active": false, "kinetic_energy": "C 67%, N 33%", "motion": "bends CN₂ groups"}, {"frequency_cm-1": 613, "symmetry": "Au", "relative_intensity": null, "raman_active": false, "kinetic_energy": "C 65%, N 35%", "motion": "bends CN₂ groups"}, {"frequency_cm-1": 615, "symmetry": "B3u (∥ a)", "relative_intensity": 0, "raman_active": false, "kinetic_energy": "C 66%, N 34%", "motion": "bends CN₂ groups"}, {"frequency_cm-1": 620, "symmetry": "B2g", "relative_intensity": null, "raman_active": true, "kinetic_energy": "C 63%, N 37%", "motion": "bends CN₂ groups"}, {"frequency_cm-1": 650, "symmetry": "B1u (∥ c)", "relative_intensity": 3, "raman_active": false, "kinetic_energy": "C 60%, N 40%", "motion": "bends CN₂ groups"}, {"frequency_cm-1": 657, "symmetry": "Ag", "relative_intensity": null, "raman_active": true, "kinetic_energy": "C 55%, N 45%", "motion": "bends CN₂ groups"}, {"frequency_cm-1": 661, "symmetry": "B1g", "relative_intensity": null, "raman_active": true, "kinetic_energy": "C 56%, N 44%", "motion": "bends CN₂ groups"}, {"frequency_cm-1": 664, "symmetry": "B3u (∥ a)", "relative_intensity": 0, "raman_active": false, "kinetic_energy": "C 57%, N 43%", "motion": "bends CN₂ groups"}, {"frequency_cm-1": 669, "symmetry": "B3g", "relative_intensity": null, "raman_active": true, "kinetic_energy": "C 56%, N 44%", "motion": "bends CN₂ groups"}, {"frequency_cm-1": 671, "symmetry": "B2g", "relative_intensity": null, "raman_active": true, "kinetic_energy": "C 52%, N 47%", "motion": "bends CN₂ groups"}, {"frequency_cm-1": 687, "symmetry": "Au", "relative_intensity": null, "raman_active": false, "kinetic_energy": "N 60%, C 40%", "motion": "bends CN₂ groups"}, {"frequency_cm-1": 690, "symmetry": "B2u (∥ b)", "relative_intensity": 1, "raman_active": false, "kinetic_energy": "N 58%, C 42%", "motion": "bends CN₂ groups"}, {"frequency_cm-1": 1384, "symmetry": "B3u (∥ a)", "relative_intensity": 2, "raman_active": false, "kinetic_energy": "N 97%", "motion": "stretches C–N symmetrically"}, {"frequency_cm-1": 1388, "symmetry": "B2u (∥ b)", "relative_intensity": 0, "raman_active": false, "kinetic_energy": "N 97%", "motion": "stretches C–N symmetrically"}, {"frequency_cm-1": 1389, "symmetry": "Au", "relative_intensity": null, "raman_active": false, "kinetic_energy": "N 98%", "motion": "stretches C–N symmetrically"}, {"frequency_cm-1": 1390, "symmetry": "B1u (∥ c)", "relative_intensity": 0, "raman_active": false, "kinetic_energy": "N 97%", "motion": "stretches C–N symmetrically"}, {"frequency_cm-1": 1391, "symmetry": "B3g", "relative_intensity": null, "raman_active": true, "kinetic_energy": "N 98%", "motion": "stretches C–N symmetrically"}, {"frequency_cm-1": 1396, "symmetry": "B2g", "relative_intensity": null, "raman_active": true, "kinetic_energy": "N 98%", "motion": "stretches C–N symmetrically"}, {"frequency_cm-1": 1402, "symmetry": "B1g", "relative_intensity": null, "raman_active": true, "kinetic_energy": "N 98%", "motion": "stretches C–N symmetrically"}, {"frequency_cm-1": 1415, "symmetry": "Ag", "relative_intensity": null, "raman_active": true, "kinetic_energy": "N 98%", "motion": "stretches C–N symmetrically"}, {"frequency_cm-1": 2092, "symmetry": "B3g", "relative_intensity": null, "raman_active": true, "kinetic_energy": "C 70%, N 29%", "motion": "stretches C–N antisymmetrically"}, {"frequency_cm-1": 2099, "symmetry": "B1u (∥ c)", "relative_intensity": 10, "raman_active": false, "kinetic_energy": "C 71%, N 29%", "motion": "stretches C–N antisymmetrically"}, {"frequency_cm-1": 2116, "symmetry": "B3u (∥ a)", "relative_intensity": 100, "raman_active": false, "kinetic_energy": "C 72%, N 28%", "motion": "stretches C–N antisymmetrically"}, {"frequency_cm-1": 2120, "symmetry": "Ag", "relative_intensity": null, "raman_active": true, "kinetic_energy": "C 71%, N 29%", "motion": "stretches C–N antisymmetrically"}, {"frequency_cm-1": 2127, "symmetry": "B1g", "relative_intensity": null, "raman_active": true, "kinetic_energy": "C 71%, N 29%", "motion": "stretches C–N antisymmetrically"}, {"frequency_cm-1": 2156, "symmetry": "Au", "relative_intensity": null, "raman_active": false, "kinetic_energy": "C 69%, N 31%", "motion": "stretches C–N antisymmetrically"}, {"frequency_cm-1": 2159, "symmetry": "B2u (∥ b)", "relative_intensity": 36, "raman_active": false, "kinetic_energy": "C 70%, N 30%", "motion": "stretches C–N antisymmetrically"}, {"frequency_cm-1": 2312, "symmetry": "B2g", "relative_intensity": null, "raman_active": true, "kinetic_energy": "C 67%, N 33%", "motion": "stretches C–N antisymmetrically"}]}, "structure": {"cell": {"a": 9.234, "b": 8.236, "c": 5.945}, "sites": [["Hf", "4c", 0, 0.1135, 0.25], ["C", "8d", 0.2353, 0.1449, 0.6118], ["N", "8d", 0.1208, 0.0744, 0.5607], ["N", "8d", 0.1546, 0.2872, 0.1579]], "relaxed_in": "r²SCAN", "starting_structure": "a calculated one from the Open Quantum Materials Database"}, "ground_state": {"method": "r²SCAN", "program": "dft", "energy_above_hull_meV_per_atom": 25, "magnetic_order": "none"}, "notes_on_the_results": {"notes": ["The Born charges, as means over directions and each element's atoms, are 6.50 for Hf, 2.26 for C and −2.76 for N. A line's dipole needn't follow from the mean Born charges, since their principal values run from 5.21 to 8.13 for Hf, from 0.12 to 6.43 for C and from −6.26 to −0.59 for N."]}, "run_times": {"this_property": ["r²SCAN DFPT Γ-point phonons, permittivity and Born charges with their ground state (28 atoms, 24 k-points, further k-points of its own for the field's response): 6 s on one H100 GPU."]}}